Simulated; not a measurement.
{"series": "A free film of polar orthorhombic (Pca2₁) HfO2 with (001) faces, at its crystal's own lattice, with 1 × (OH⁻ added on the polarisation's positive face and H⁺ added on its negative one) in the cell", "what_changes": "the thickness", "about": "These values are gathered from the members' own records, and the series may have further members that aren't given here. A pair of members is compared in the methods that have both. The methods disagree on it if two put it in opposite orders, each by more than any stated margin, and it's otherwise too close to tell if one is within that margin. Signs are counted likewise. A percentage is null where the mean size is within the margin. Agreement between methods doesn't show that they're right.", "quantities": [{"quantity": "the mean surface energy of its two faces, against free H2O at 0 K, in J/m²", "methods_and_checks": ["Single points, in VASP unless another code is named, on r²SCAN+rVV10 structures that the learned potential PET-MAD searched, at 0 K with static nuclei. One-shot HSE06 is HSE06's energy and levels on r²SCAN+rVV10's orbitals, without self-consistency. It hasn't been checked against measurements. A search with twice the effort, from another seed, found a lower form, by over 0.02 J/m², in 3 of 34 films with an ending or moved ions that keep their phase. The largest gain was 0.09 J/m², or 8% of their mean surface energy. The records give the forms so found, but a film with no such start may have missed as much."], "members": [{"member": "2 layers", "note": "A film that we count as having left this phase is 0.02 J/m² lower in r²SCAN+rVV10. Its polar shift is only rough, and can be off by up to 40% of the crystal's. It's taken from its middle cations' bonded anions alone, as the film is too thin or too rearranged for their whole cages.", "r²SCAN+rVV10": 1.431, "r²SCAN": 1.241, "PBEsol": 1.15, "LDA": 1.254, "one-shot HSE06": 1.148, "HSE06": 1.143}, {"member": "3 layers", "note": "The bare film that its change counts from is only metastable, 0.84 J/m² over one that has left the phase, in r²SCAN+rVV10.", "r²SCAN+rVV10": 1.549, "r²SCAN": 1.352, "PBEsol": 1.255, "LDA": 1.356, "one-shot HSE06": 1.266, "HSE06": 1.261}, {"member": "4 layers", "r²SCAN+rVV10": 1.549, "r²SCAN": 1.35, "PBEsol": 1.252, "LDA": 1.353, "one-shot HSE06": 1.264, "HSE06": 1.259}, {"member": "6 layers", "r²SCAN+rVV10": 1.565, "r²SCAN": 1.364, "PBEsol": 1.264, "LDA": 1.367, "one-shot HSE06": 1.282, "HSE06": 1.277}, {"member": "8 layers", "r²SCAN+rVV10": 1.569, "r²SCAN": 1.37, "PBEsol": 1.267, "LDA": 1.367, "one-shot HSE06": 1.288, "HSE06": 1.284}, {"member": "12 layers", "r²SCAN+rVV10": 1.575, "r²SCAN": 1.378, "PBEsol": 1.272, "LDA": 1.368, "one-shot HSE06": 1.299}], "agreement": {"margin": 0.02, "all methods": {"on_each_member's_sign": {"agree": 6, "disagree": 0}, "on_each_pair's_order": {"agree": 5, "disagree": 0, "too_close_to_tell": 10}}, "r²SCAN against r²SCAN+rVV10": {"on_each_member's_sign": {"agree": 6, "disagree": 0}, "on_each_pair's_order": {"agree": 7, "disagree": 0, "too_close_to_tell": 8}, "mean_difference": -0.197, "mean_absolute_difference_as_percent_of_the_mean_size": 12.8, "mean_absolute_difference_in_changes_between_members_as_percent_of_their_mean_size": 7.9}, "PBEsol against r²SCAN+rVV10": {"on_each_member's_sign": {"agree": 6, "disagree": 0}, "on_each_pair's_order": {"agree": 5, "disagree": 0, "too_close_to_tell": 10}, "mean_difference": -0.296, "mean_absolute_difference_as_percent_of_the_mean_size": 19.2, "mean_absolute_difference_in_changes_between_members_as_percent_of_their_mean_size": 17.3}, "LDA against r²SCAN+rVV10": {"on_each_member's_sign": {"agree": 6, "disagree": 0}, "on_each_pair's_order": {"agree": 5, "disagree": 0, "too_close_to_tell": 10}, "mean_difference": -0.195, "mean_absolute_difference_as_percent_of_the_mean_size": 12.7, "mean_absolute_difference_in_changes_between_members_as_percent_of_their_mean_size": 22.5}, "one-shot HSE06 against r²SCAN+rVV10": {"on_each_member's_sign": {"agree": 6, "disagree": 0}, "on_each_pair's_order": {"agree": 7, "disagree": 0, "too_close_to_tell": 8}, "mean_difference": -0.282, "mean_absolute_difference_as_percent_of_the_mean_size": 18.3, "mean_absolute_difference_in_changes_between_members_as_percent_of_their_mean_size": 6.4}, "HSE06 against r²SCAN+rVV10": {"on_each_member's_sign": {"agree": 5, "disagree": 0}, "on_each_pair's_order": {"agree": 4, "disagree": 0, "too_close_to_tell": 6}, "mean_difference": -0.288, "mean_absolute_difference_as_percent_of_the_mean_size": 18.8, "mean_absolute_difference_in_changes_between_members_as_percent_of_their_mean_size": 3.4}}}, {"quantity": "the film's energy over the compound's usual crystal, against free H2O at 0 K, in meV per cation", "methods_and_checks": ["Single points, in VASP unless another code is named, on r²SCAN+rVV10 structures that the learned potential PET-MAD searched, at 0 K with static nuclei. One-shot HSE06 is HSE06's energy and levels on r²SCAN+rVV10's orbitals, without self-consistency. It hasn't been checked against measurements. A search with twice the effort, from another seed, found a lower form, by over 0.02 J/m², in 3 of 34 films with an ending or moved ions that keep their phase. The largest gain was 0.09 J/m², or 8% of their mean surface energy. The records give the forms so found, but a film with no such start may have missed as much."], "members": [{"member": "2 layers", "note": "A film that we count as having left this phase is 0.02 J/m² lower in r²SCAN+rVV10. Its polar shift is only rough, and can be off by up to 40% of the crystal's. It's taken from its middle cations' bonded anions alone, as the film is too thin or too rearranged for their whole cages.", "r²SCAN+rVV10": 1215.0, "r²SCAN": 1076.2, "PBEsol": 1000.1, "LDA": 1074.1, "one-shot HSE06": 1010.3, "HSE06": 1007.0}, {"member": "3 layers", "note": "The bare film that its change counts from is only metastable, 0.84 J/m² over one that has left the phase, in r²SCAN+rVV10.", "r²SCAN+rVV10": 888.9, "r²SCAN": 798.9, "PBEsol": 744.2, "LDA": 787.6, "one-shot HSE06": 761.7, "HSE06": 759.7}, {"member": "4 layers", "r²SCAN+rVV10": 678.2, "r²SCAN": 613.6, "PBEsol": 571.8, "LDA": 601.8, "one-shot HSE06": 588.5, "HSE06": 587.1}, {"member": "6 layers", "r²SCAN+rVV10": 471.3, "r²SCAN": 433.5, "PBEsol": 404.6, "LDA": 421.1, "one-shot HSE06": 421.2, "HSE06": 420.5}, {"member": "8 layers", "r²SCAN+rVV10": 365.6, "r²SCAN": 341.7, "PBEsol": 319.1, "LDA": 327.9, "one-shot HSE06": 335.2, "HSE06": 334.9}, {"member": "12 layers", "r²SCAN+rVV10": 259.4, "r²SCAN": 249.5, "PBEsol": 233.4, "LDA": 235.0, "one-shot HSE06": 248.8}], "agreement": {"margin": 3.0, "all methods": {"on_each_member's_sign": {"agree": 6, "disagree": 0}, "on_each_pair's_order": {"agree": 15, "disagree": 0}}, "r²SCAN against r²SCAN+rVV10": {"on_each_member's_sign": {"agree": 6, "disagree": 0}, "on_each_pair's_order": {"agree": 15, "disagree": 0}, "mean_difference": -60.8, "mean_absolute_difference_as_percent_of_the_mean_size": 9.4, "mean_absolute_difference_in_changes_between_members_as_percent_of_their_mean_size": 13.3}, "PBEsol against r²SCAN+rVV10": {"on_each_member's_sign": {"agree": 6, "disagree": 0}, "on_each_pair's_order": {"agree": 15, "disagree": 0}, "mean_difference": -101.0, "mean_absolute_difference_as_percent_of_the_mean_size": 15.6, "mean_absolute_difference_in_changes_between_members_as_percent_of_their_mean_size": 19.5}, "LDA against r²SCAN+rVV10": {"on_each_member's_sign": {"agree": 6, "disagree": 0}, "on_each_pair's_order": {"agree": 15, "disagree": 0}, "mean_difference": -71.8, "mean_absolute_difference_as_percent_of_the_mean_size": 11.1, "mean_absolute_difference_in_changes_between_members_as_percent_of_their_mean_size": 12.2}, "one-shot HSE06 against r²SCAN+rVV10": {"on_each_member's_sign": {"agree": 6, "disagree": 0}, "on_each_pair's_order": {"agree": 15, "disagree": 0}, "mean_difference": -85.5, "mean_absolute_difference_as_percent_of_the_mean_size": 13.2, "mean_absolute_difference_in_changes_between_members_as_percent_of_their_mean_size": 19.8}, "HSE06 against r²SCAN+rVV10": {"on_each_member's_sign": {"agree": 5, "disagree": 0}, "on_each_pair's_order": {"agree": 10, "disagree": 0}, "mean_difference": -102.0, "mean_absolute_difference_as_percent_of_the_mean_size": 14.1, "mean_absolute_difference_in_changes_between_members_as_percent_of_their_mean_size": 20.5}}}, {"quantity": "the film's gap, in eV", "methods_and_checks": ["Single points, in VASP unless another code is named, on r²SCAN+rVV10 structures that the learned potential PET-MAD searched, at 0 K with static nuclei. One-shot HSE06 is HSE06's energy and levels on r²SCAN+rVV10's orbitals, without self-consistency. The crystals' ionisation energies in HSE06, one-shot or self-consistent, against 9 from photoemission on oxides and GaN: 7% off on average (our mark is 10%), and 3 are too large in size; the changes between them are 71% off (mark 50%), and 24 of 27 go the right way. This missed our marks. A search with twice the effort, from another seed, found a lower form, by over 0.02 J/m², in 3 of 34 films with an ending or moved ions that keep their phase. The largest gain was 0.09 J/m², or 8% of their mean surface energy. The records give the forms so found, but a film with no such start may have missed as much. With hydrogen on the faces, the levels depend on which of several nearly tied arrangements is lowest. In 33 of our first 94 watered films with several forms, those within 0.1 eV of each other differed by over 0.5 eV in the vacuum's step, and by up to 1.9 eV, or 30% of an ionisation energy. One-shot gaps are wider than self-consistent ones by 10% in TiO2, 32% in CeO2, and within 5% of them in our other compounds that had both."], "members": [{"member": "2 layers", "note": "A film that we count as having left this phase is 0.02 J/m² lower in r²SCAN+rVV10. Its polar shift is only rough, and can be off by up to 40% of the crystal's. It's taken from its middle cations' bonded anions alone, as the film is too thin or too rearranged for their whole cages.", "r²SCAN+rVV10": 4.03, "one-shot HSE06": 5.18, "HSE06": 5.06}, {"member": "3 layers", "note": "The bare film that its change counts from is only metastable, 0.84 J/m² over one that has left the phase, in r²SCAN+rVV10.", "r²SCAN+rVV10": 3.73, "one-shot HSE06": 4.92, "HSE06": 4.81}, {"member": "4 layers", "r²SCAN+rVV10": 3.88, "one-shot HSE06": 5.09, "HSE06": 4.99}, {"member": "6 layers", "r²SCAN+rVV10": 3.98, "one-shot HSE06": 5.14, "HSE06": 5.02}, {"member": "8 layers", "r²SCAN+rVV10": 3.98, "one-shot HSE06": 5.14, "HSE06": 5.02}, {"member": "12 layers", "r²SCAN+rVV10": 3.96, "one-shot HSE06": 5.09}], "agreement": {"margin": 0.05, "all methods": {"on_each_member's_sign": {"agree": 6, "disagree": 0}, "on_each_pair's_order": {"agree": 7, "disagree": 0, "too_close_to_tell": 8}}, "one-shot HSE06 against r²SCAN+rVV10": {"on_each_member's_sign": {"agree": 6, "disagree": 0}, "on_each_pair's_order": {"agree": 7, "disagree": 0, "too_close_to_tell": 8}, "mean_difference": 1.17, "mean_absolute_difference_as_percent_of_the_mean_size": 29.7, "mean_absolute_difference_in_changes_between_members_as_percent_of_their_mean_size": 28.6}, "HSE06 against r²SCAN+rVV10": {"on_each_member's_sign": {"agree": 5, "disagree": 0}, "on_each_pair's_order": {"agree": 5, "disagree": 0, "too_close_to_tell": 5}, "mean_difference": 1.06, "mean_absolute_difference_as_percent_of_the_mean_size": 27.0, "mean_absolute_difference_in_changes_between_members_as_percent_of_their_mean_size": 28.6}}}, {"quantity": "the crystal's ionisation energy through the film's faces, as their mean, in eV", "methods_and_checks": ["Single points, in VASP unless another code is named, on r²SCAN+rVV10 structures that the learned potential PET-MAD searched, at 0 K with static nuclei. One-shot HSE06 is HSE06's energy and levels on r²SCAN+rVV10's orbitals, without self-consistency. The crystals' ionisation energies in HSE06, one-shot or self-consistent, against 9 from photoemission on oxides and GaN: 7% off on average (our mark is 10%), and 3 are too large in size; the changes between them are 71% off (mark 50%), and 24 of 27 go the right way. This missed our marks. A search with twice the effort, from another seed, found a lower form, by over 0.02 J/m², in 3 of 34 films with an ending or moved ions that keep their phase. The largest gain was 0.09 J/m², or 8% of their mean surface energy. The records give the forms so found, but a film with no such start may have missed as much. With hydrogen on the faces, the levels depend on which of several nearly tied arrangements is lowest. In 33 of our first 94 watered films with several forms, those within 0.1 eV of each other differed by over 0.5 eV in the vacuum's step, and by up to 1.9 eV, or 30% of an ionisation energy. One-shot gaps are wider than self-consistent ones by 10% in TiO2, 32% in CeO2, and within 5% of them in our other compounds that had both."], "members": [{"member": "2 layers", "note": "A film that we count as having left this phase is 0.02 J/m² lower in r²SCAN+rVV10. Its polar shift is only rough, and can be off by up to 40% of the crystal's. It's taken from its middle cations' bonded anions alone, as the film is too thin or too rearranged for their whole cages.", "r²SCAN+rVV10": 6.88, "one-shot HSE06": 7.63, "HSE06": 7.62}, {"member": "3 layers", "note": "The bare film that its change counts from is only metastable, 0.84 J/m² over one that has left the phase, in r²SCAN+rVV10.", "r²SCAN+rVV10": 7.11, "one-shot HSE06": 7.87, "HSE06": 7.84}, {"member": "4 layers", "r²SCAN+rVV10": 7.02, "one-shot HSE06": 7.77, "HSE06": 7.74}, {"member": "6 layers", "r²SCAN+rVV10": 6.88, "one-shot HSE06": 7.63, "HSE06": 7.59}, {"member": "8 layers", "r²SCAN+rVV10": 6.84, "one-shot HSE06": 7.6, "HSE06": 7.55}, {"member": "12 layers", "r²SCAN+rVV10": 6.83, "one-shot HSE06": 7.58}], "agreement": {"margin": 0.05, "all methods": {"on_each_member's_sign": {"agree": 6, "disagree": 0}, "on_each_pair's_order": {"agree": 9, "disagree": 0, "too_close_to_tell": 6}}, "one-shot HSE06 against r²SCAN+rVV10": {"on_each_member's_sign": {"agree": 6, "disagree": 0}, "on_each_pair's_order": {"agree": 9, "disagree": 0, "too_close_to_tell": 6}, "mean_difference": 0.753, "mean_absolute_difference_as_percent_of_the_mean_size": 10.9, "mean_absolute_difference_in_changes_between_members_as_percent_of_their_mean_size": 4.1}, "HSE06 against r²SCAN+rVV10": {"on_each_member's_sign": {"agree": 5, "disagree": 0}, "on_each_pair's_order": {"agree": 7, "disagree": 0, "too_close_to_tell": 3}, "mean_difference": 0.722, "mean_absolute_difference_as_percent_of_the_mean_size": 10.4, "mean_absolute_difference_in_changes_between_members_as_percent_of_their_mean_size": 11.8}}}, {"quantity": "the mean surface stress, in N/m", "methods_and_checks": ["Single points, in VASP unless another code is named, on r²SCAN+rVV10 structures that the learned potential PET-MAD searched, at 0 K with static nuclei. One-shot HSE06 is HSE06's energy and levels on r²SCAN+rVV10's orbitals, without self-consistency. It hasn't been checked against measurements. A search with twice the effort, from another seed, found a lower form, by over 0.02 J/m², in 3 of 34 films with an ending or moved ions that keep their phase. The largest gain was 0.09 J/m², or 8% of their mean surface energy. The records give the forms so found, but a film with no such start may have missed as much."], "members": [{"member": "2 layers", "note": "A film that we count as having left this phase is 0.02 J/m² lower in r²SCAN+rVV10. Its polar shift is only rough, and can be off by up to 40% of the crystal's. It's taken from its middle cations' bonded anions alone, as the film is too thin or too rearranged for their whole cages.", "r²SCAN+rVV10": 0.23}, {"member": "3 layers", "note": "The bare film that its change counts from is only metastable, 0.84 J/m² over one that has left the phase, in r²SCAN+rVV10.", "r²SCAN+rVV10": 0.53}, {"member": "4 layers", "r²SCAN+rVV10": 0.61}, {"member": "6 layers", "r²SCAN+rVV10": 0.81}, {"member": "8 layers", "r²SCAN+rVV10": 0.82}, {"member": "12 layers", "r²SCAN+rVV10": 0.89}]}, {"quantity": "the vacuum's level beside the polarisation's negative face, over that beside its positive one, in eV", "methods_and_checks": ["Single points, in VASP unless another code is named, on r²SCAN+rVV10 structures that the learned potential PET-MAD searched, at 0 K with static nuclei. One-shot HSE06 is HSE06's energy and levels on r²SCAN+rVV10's orbitals, without self-consistency. It hasn't been checked against measurements. A search with twice the effort, from another seed, found a lower form, by over 0.02 J/m², in 3 of 34 films with an ending or moved ions that keep their phase. The largest gain was 0.09 J/m², or 8% of their mean surface energy. The records give the forms so found, but a film with no such start may have missed as much. With hydrogen on the faces, the levels depend on which of several nearly tied arrangements is lowest. In 33 of our first 94 watered films with several forms, those within 0.1 eV of each other differed by over 0.5 eV in the vacuum's step, and by up to 1.9 eV, or 30% of an ionisation energy."], "members": [{"member": "2 layers", "note": "A film that we count as having left this phase is 0.02 J/m² lower in r²SCAN+rVV10. Its polar shift is only rough, and can be off by up to 40% of the crystal's. It's taken from its middle cations' bonded anions alone, as the film is too thin or too rearranged for their whole cages.", "r²SCAN+rVV10": -0.31, "r²SCAN": -0.31, "PBEsol": -0.34, "LDA": -0.36}, {"member": "3 layers", "note": "The bare film that its change counts from is only metastable, 0.84 J/m² over one that has left the phase, in r²SCAN+rVV10.", "r²SCAN+rVV10": 0.25, "r²SCAN": 0.25, "PBEsol": 0.19, "LDA": 0.17}, {"member": "4 layers", "r²SCAN+rVV10": 0.03, "r²SCAN": 0.03, "PBEsol": -0.01, "LDA": -0.02}, {"member": "6 layers", "r²SCAN+rVV10": -0.09, "r²SCAN": -0.09, "PBEsol": -0.11, "LDA": -0.11}, {"member": "8 layers", "r²SCAN+rVV10": -0.27, "r²SCAN": -0.28, "PBEsol": -0.27, "LDA": -0.26}, {"member": "12 layers", "r²SCAN+rVV10": -0.62, "r²SCAN": -0.63, "PBEsol": -0.57, "LDA": -0.54}], "agreement": {"margin": 0.05, "all methods": {"on_each_member's_sign": {"agree": 5, "disagree": 0, "too_close_to_tell": 1}, "on_each_pair's_order": {"agree": 14, "disagree": 0, "too_close_to_tell": 1}}, "r²SCAN against r²SCAN+rVV10": {"on_each_member's_sign": {"agree": 5, "disagree": 0, "too_close_to_tell": 1}, "on_each_pair's_order": {"agree": 14, "disagree": 0, "too_close_to_tell": 1}, "mean_difference": -0.00333, "mean_absolute_difference_as_percent_of_the_mean_size": 1.3, "mean_absolute_difference_in_changes_between_members_as_percent_of_their_mean_size": 1.4}, "PBEsol against r²SCAN+rVV10": {"on_each_member's_sign": {"agree": 5, "disagree": 0, "too_close_to_tell": 1}, "on_each_pair's_order": {"agree": 14, "disagree": 0, "too_close_to_tell": 1}, "mean_difference": -0.0167, "mean_absolute_difference_as_percent_of_the_mean_size": 12.7, "mean_absolute_difference_in_changes_between_members_as_percent_of_their_mean_size": 12.3}, "LDA against r²SCAN+rVV10": {"on_each_member's_sign": {"agree": 5, "disagree": 0, "too_close_to_tell": 1}, "on_each_pair's_order": {"agree": 14, "disagree": 0, "too_close_to_tell": 1}, "mean_difference": -0.0183, "mean_absolute_difference_as_percent_of_the_mean_size": 18.5, "mean_absolute_difference_in_changes_between_members_as_percent_of_their_mean_size": 18.2}}}, {"quantity": "the polar shift in the film's middle, as a percentage of the crystal's", "methods_and_checks": ["Single points, in VASP unless another code is named, on r²SCAN+rVV10 structures that the learned potential PET-MAD searched, at 0 K with static nuclei. One-shot HSE06 is HSE06's energy and levels on r²SCAN+rVV10's orbitals, without self-consistency. It hasn't been checked against measurements. A search with twice the effort, from another seed, found a lower form, by over 0.02 J/m², in 3 of 34 films with an ending or moved ions that keep their phase. The largest gain was 0.09 J/m², or 8% of their mean surface energy. The records give the forms so found, but a film with no such start may have missed as much. With hydrogen on the faces, the levels depend on which of several nearly tied arrangements is lowest. In 33 of our first 94 watered films with several forms, those within 0.1 eV of each other differed by over 0.5 eV in the vacuum's step, and by up to 1.9 eV, or 30% of an ionisation energy."], "members": [{"member": "2 layers", "note": "A film that we count as having left this phase is 0.02 J/m² lower in r²SCAN+rVV10. Its polar shift is only rough, and can be off by up to 40% of the crystal's. It's taken from its middle cations' bonded anions alone, as the film is too thin or too rearranged for their whole cages."}, {"member": "3 layers", "note": "The bare film that its change counts from is only metastable, 0.84 J/m² over one that has left the phase, in r²SCAN+rVV10.", "r²SCAN+rVV10": 114.0}, {"member": "4 layers", "r²SCAN+rVV10": 113.0}, {"member": "6 layers", "r²SCAN+rVV10": 110.0}, {"member": "8 layers", "r²SCAN+rVV10": 109.0}, {"member": "12 layers", "r²SCAN+rVV10": 109.0}]}]}